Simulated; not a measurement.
{"formula": "CaAg2Sn", "space_group": "Fm-3m", "property": "plasma frequency and Fermi velocity", "method": {"name": "r²SCAN", "program": "The DFT code and BoltzTraP2 26.3.1", "known_error": "In our tests on 28 metals, its plasma frequencies missed the measured ones by 13% in the median and were mostly too high, most of all in the magnets Fe and FeSn, at 1.7 and 2.6 times the measured."}, "notes": ["BoltzTraP2 interpolated the bands from 1330 irreducible k-points. The sums over the Fermi surface are at 300 K, without spin–orbit coupling. The plasma frequency is Drude's, unscreened. All electrons are taken to have one mean free path λ, which isn't calculated. Correlations that make electrons heavier are left out."], "values": {"plasma_frequency_eV": 4.88, "rms_fermi_velocity_1e5_m_per_s": 9.67, "resistivity_times_mean_free_path_1e-16_ohm_m2": 20.5}, "structure": {"cell": {"a": 7.005}, "sites": [["Ca", "4a", 0, 0, 0], ["Ag", "8c", 0.25, 0.25, 0.25], ["Sn", "4b", 0.5, 0.5, 0.5]], "relaxed_in": "r²SCAN", "starting_structure": "a calculated one from the Open Quantum Materials Database"}, "ground_state": {"method": "r²SCAN", "program": "dft", "energy_above_hull_meV_per_atom": 89, "magnetic_order": "none"}, "notes_on_the_results": {"notes": ["On their own k-mesh, these sums have 0.21 states per eV and atom at the Fermi level."]}, "run_times": {"this_property": ["r²SCAN single point with band energies, 8 runs (4 atoms, 8×8×8 k-mesh): from 7 s (bands at 45 k-points) to 16 s (bands at 511 k-points) on 4 vCPUs (AMD EPYC), summing to 92 s.", "r²SCAN single point with band energies (4 atoms, 8×8×8 k-mesh, bands at 1,330 k-points): 10 s on 16 vCPUs (AMD EPYC).", "BoltzTraP2, band interpolation and Boltzmann transport, 5 runs (4 atoms, 4 bands): from 7 s (45 irreducible k-points) to 30 s (1,330 irreducible k-points) on 4 vCPUs (AMD EPYC), summing to 68 s.", "Together these used 13 vCPU-minutes."]}}